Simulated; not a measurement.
{"formula": "Ti2MnNiIr2Ga2", "space_group": "P-4m2", "property": "orbital make-up of the electronic states", "method": {"name": "r²SCAN, with Löwdin's projections of the states", "program": "our DFT code", "known_error": "In our tests on 61 crystals, our DFT code and VASP agreed within 0.05 eV on a centre and 1 point on a share nine times in ten, but another choice of orbitals often changes a share by 10 to 60% of itself, and typically moves a centre by 0.1 eV, or by 0.3 for an early metal's d and 0.7 for a metal's p."}, "notes": ["Our DFT code projects the states on free atoms' orbitals, made orthogonal by Löwdin's method, and our own script averages over energy, so counts and shares are approximate.", "A shell's centre is the mean energy of the middle 80% of its filled states, over all its element's atoms, and its marks are the means around their 10% and 90% points. Its count includes its share of the bonds, so a formally empty shell has one too.", "Energies are from the Fermi level, and states are counted down to −12 eV, or −17 for Ti 3d, Ga 4s and Ga 4p. A shell may have gaps between its marks, so its centre is a mean and needn't be a level. Weight in a distant band can pull a mark far out, and the centre too.", "Densities of states are of both spins, and are converged to about 5%, except beside narrow peaks and in dips. Those at the Fermi level are averaged over about 0.1 eV, so beside a steep edge they take in its tail.", "The rest of the states lies in shells that aren't named, such as most elements' outer s, or in no orbital, as between the atoms. Most metals' empty p shells aren't projected on, so their neighbours' counts and shares take in part of that weight.", "These states are calculated without spin–orbit coupling, which would split Ir 5d.", "The remaining notes are on the crystal's structure and ground state.", "r²SCAN can give a metal moments that are too large, or that the real one lacks, and can choose the wrong order."], "caution": "The crystal's structure or ground state is in some doubt; see the notes after the results.", "structure": {"cell": {"a": 4.011, "c": 6.924}, "sites": [["Ti", "2g", 0, 0.5, 0.2606], ["Mn", "1a", 0, 0, 0], ["Ni", "1c", 0.5, 0.5, 0.5], ["Ir", "1b", 0.5, 0.5, 0], ["Ir", "1d", 0, 0, 0.5], ["Ga", "2g", 0, 0.5, 0.7435]], "relaxed_in": "r²SCAN", "starting_structure": "a calculated one from the Open Quantum Materials Database"}, "values": {"filled_shells": {"Ti 3d": {"electrons_per_atom": 2.9, "centre_eV": -2.63, "lower_mark_eV": -5.6, "upper_mark_eV": -0.6}, "Mn 3d": {"electrons_per_atom": 5.6, "centre_eV": -3.15, "lower_mark_eV": -4.8, "upper_mark_eV": -1.2}, "Ni 3d": {"electrons_per_atom": 8.8, "centre_eV": -2.42, "lower_mark_eV": -4.1, "upper_mark_eV": -1.3}, "Ir 5d": {"electrons_per_atom": 8.0, "centre_eV": -3.54, "lower_mark_eV": -5.3, "upper_mark_eV": -1.7}, "Ga 4s": {"electrons_per_atom": 1.2, "centre_eV": -7.91, "lower_mark_eV": -9.6, "upper_mark_eV": -3.0}, "Ga 4p": {"electrons_per_atom": 2.7, "centre_eV": -4.01, "lower_mark_eV": -6.5, "upper_mark_eV": -1.0}}, "states_at_the_fermi_level_per_eV_per_atom": 0.36, "mean_states_per_eV_per_atom_in_ranges_from_the_fermi_level": {"−1.5 to 0 eV": 0.5, "−0.3 to 0 eV": 0.31, "0 to 0.3 eV": 0.49, "0 to 1.5 eV": 0.76}, "shares_at_the_fermi_level_percent": {"Ti 3d": 36, "Mn 3d": 19, "Ir 5d": 15, "Ni 3d": 12, "Ga 4p": 10, "Ga 4s": 1, "the rest": 6}, "states_at_the_fermi_level_per_eV_per_atom_of_its_element": {"Ti 3d": 0.53, "Mn 3d": 0.54, "Ni 3d": 0.35, "Ir 5d": 0.22, "Ga 4s": 0.015, "Ga 4p": 0.15}}, "ground_state": {"method": "r²SCAN", "program": "our DFT code", "energy_above_hull_meV_per_atom": 44, "magnetic_order": "ferrimagnetic"}, "notes_on_the_results": {"notes": ["Within 1.5 eV of the Fermi level the density of states, per eV and atom and averaged over about 0.1 eV, is highest (1.40) at +1.45 eV. Within 1.5 eV of the Fermi level it is lowest (0.29) at −0.20 eV.", "The remaining notes are on the crystal's structure and ground state.", "The crystal's relaxation moved far from the starting structure."]}, "run_times": {"this_property": ["Our DFT code, r²SCAN single point with density of states (8 atoms, 405 k-points, 2,560-point k-mesh for the density of states, spin-polarised): 35 s on 16 vCPUs (AMD EPYC)."]}}